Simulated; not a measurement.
{"formula": "K3CdB5O10", "space_group": "P2_1/c", "property": "relaxed structure and ground state", "method": {"name": "MS2", "program": "VASP 6.6.1", "in_general": "The crystal is relaxed with density functional theory in VASP, a plane-wave PAW code, using MS2, a meta-GGA functional, with spin. DFT starts from a learned potential's guess (PET-MAD or PET-OMat) where that lies near the starting structure, and from the starting structure too where the guess goes far. A few collinear magnetic orders are tried wherever a moment survives, and the relaxation keeps the starting symmetry unless such an order lowers it. All this is at 0 K, for perfectly ordered crystals, without zero-point energy, spin–orbit coupling, a Hubbard U or long-range dispersion forces. VASP gives the energies, forces and stresses, and our own optimiser moves the atoms and the cell, with the stress corrected for the finite cutoff. In our tests, runs on one structure settled in states up to 0.17 eV per atom apart, and volumes were up to 8% too small."}, "structure": {"cell": {"a": 7.549, "b": 19.413, "c": 8.372, "beta": 118.77}, "sites": [["K", "4e", 0.1591, 0.0748, 0.1499], ["K", "4e", 0.1725, 0.0716, 0.6905], ["K", "4e", 0.2483, 0.7506, 0.0734], ["Cd", "4e", 0.3385, 0.6027, 0.3529], ["B", "4e", 0.0913, 0.194, 0.355], ["B", "4e", 0.3334, 0.2128, -0.006], ["B", "4e", 0.3161, 0.5792, 0.9909], ["B", "4e", 0.328, 0.5775, 0.7036], ["B", "4e", 0.4563, 0.1636, 0.5532], ["O", "4e", 0.1339, 0.2356, 0.8892], ["O", "4e", 0.0932, 0.6763, 0.2713], ["O", "4e", 0.2403, 0.1464, 0.4527], ["O", "4e", 0.2412, 0.5516, 0.0925], ["O", "4e", 0.2518, 0.5519, 0.8159], ["O", "4e", 0.2673, 0.5465, 0.5423], ["O", "4e", 0.3625, 0.1446, 0.0132], ["O", "4e", 0.4864, 0.2389, 0.5684], ["O", "4e", 0.4446, 0.6348, 0.047], ["O", "4e", 0.4568, 0.6332, 0.7626]], "relaxed_in": "MS2", "starting_structure": "a measured one from the Crystallography Open Database", "before_relaxation": {"space_group": "P2_1/c", "cell": {"a": 7.671, "b": 19.177, "c": 8.287, "beta": 120.98}, "sites": [["K", "4e", 0.1346, 0.0781, 0.1411], ["K", "4e", 0.1557, 0.0655, 0.7015], ["K", "4e", 0.2741, 0.7474, 0.0544], ["Cd", "4e", 0.3726, 0.5973, 0.3479], ["B", "4e", 0.0626, 0.1896, 0.3656], ["B", "4e", 0.309, 0.2165, 0.0004], ["B", "4e", 0.3367, 0.5742, 0.9767], ["B", "4e", 0.3502, 0.5694, 0.6865], ["B", "4e", 0.4313, 0.1584, 0.5632], ["O", "4e", 0.108, 0.2398, 0.8995], ["O", "4e", 0.1278, 0.6717, 0.2573], ["O", "4e", 0.213, 0.1415, 0.4584], ["O", "4e", 0.2631, 0.5475, 0.0768], ["O", "4e", 0.2666, 0.5473, 0.794], ["O", "4e", 0.2968, 0.5353, 0.5273], ["O", "4e", 0.3392, 0.1478, 0.0156], ["O", "4e", 0.4624, 0.2343, 0.5782], ["O", "4e", 0.4744, 0.6282, 0.0375], ["O", "4e", 0.4754, 0.6268, 0.7457]]}}, "values": {"volume_Å3_per_atom": 14.15, "density_g_per_cm3": 2.74, "formation_energy_eV_per_atom": -2.272, "band_gap_eV": 4.09, "least_direct_gap_eV": 4.17, "magnetic_order": "none"}, "measured": ["Measured at an unlisted temperature: a = 7.671 Å, b = 19.177 Å, c = 8.287 Å and β = 120.98° (Yu et al., Journal of Solid State Chemistry, 2011; COD 1563216). The relaxed volume is 2.9% larger. In the measured cell, the relaxed fractional coordinates put the farthest atom 0.38 Å from its measured place. One K atom's nearest B in the measured crystal lies at 3.18 Å, and in the relaxed one those two lie 3.10 Å apart. Either the calculation or the measurement may be at fault, since published coordinates are often much less sure than the cell."], "notes_on_the_results": {"notes": ["Relaxed K₃CdB₅O₁₀: space group P2_1/c, 76 atoms in the primitive cell, 14.15 Å³ per atom, 2.74 g/cm³", "Neighbours: K1 has 7 O at 2.68 to 3.07 Å [2 more O at 3.66 to 3.76 Å]. K2 has 7 O at 2.66 to 3.52 Å [2 more O at 3.67 to 3.74 Å]. K3 has 8 O (7 at 2.63 to 3.06 and 1 at 3.56 Å) and 2 Cd at 3.56 and 3.63 Å [4 more O at 3.87 to 3.96 Å]. Cd has 4 O at 2.14 to 2.19 Å [CdO₄, with angles of 95 to 117°]. B1, B2, B3 and B4 have 3 O at 1.33 to 1.41 Å. B5 has 4 O (2 at 1.47 and 2 at 1.48 Å). O1 and O5 have 2 B at 1.40 to 1.41 Å (121° apart) and 2 K (1 at 2.74 to 3.06 and 1 at 3.20 to 3.56 Å). O2 has 1 B at 1.33 Å, 1 Cd at 2.17 Å (B–O–Cd 146°) and 3 K (1 at 2.63, 1 at 2.84 and 1 at 3.03 Å). O3, O8 and O10 have 2 B at 1.38 to 1.48 Å (123 to 125° apart) and 2 K at 2.69 to 2.89 Å. O4 and O7 have 1 B at 1.34 Å, 1 Cd at 2.14 to 2.18 Å (B–O–Cd 114 to 121°) and 2 K at 2.66 to 2.90 Å. O6 has 1 B at 1.34 Å, 1 Cd at 2.19 Å (B–O–Cd 115°) and 3 K (1 at 2.78, 1 at 2.88 and 1 at 3.52 Å). O9 has 2 B at 1.37 and 1.48 Å (125° apart) and 2 K at 2.76 and 3.07 Å. The shortest K–B distance is 3.07 Å and K–K 3.83 Å.", "Formation energy: −2.272 eV per atom, from bcc K (space group Im-3m), hcp Cd (space group P6_3/mmc), α-rhombohedral B (space group R-3m) and O₂ molecules.", "Magnetism: no moments survive from a start with parallel spins.", "Band gap (MS2): 4.09 eV, indirect, from a point near k = (0.27, 0, −0.45) to Γ. The least direct gap is 4.17 eV, at Γ. Here k is in the reciprocal axes of the conventional cell."]}, "run_times": {"this_calculation": ["The learned potential PET-MAD, first guess at the structure, which DFT may not use (76 atoms): 24 s on 4 vCPUs (Intel Xeon).", "VASP, MS2 single point, 2 runs (76 atoms): 28 min (9 k-points, spin-polarised, light settings) and 39 min (20 k-points) on 16 vCPUs (AMD EPYC).", "The learned potential PET-OMat, finite-difference Hessian to precondition DFT's relaxation (76 atoms): 25 s on 4 vCPUs (Intel Xeon).", "VASP, MS2 relaxation (76 atoms, 9 k-points, 8 steps): 2.8 h on 16 vCPUs (AMD EPYC).", "VASP, MS2 single point with band energies (76 atoms, 10 k-points, bands at 58 k-points): 2.3 h on 16 vCPUs (AMD EPYC).", "Together these used 100 vCPU-hours."]}}